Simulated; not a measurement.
{"formula": "SrCr2(P2O7)2", "space_group": "P-1", "property": "surface energy and band edges", "of": {"face": "(0 0 1)", "termination": "half a plane of SrCr, with O at 0.59 Å beneath it as cut"}, "method": {"name": "r²SCAN+U (U = 1 eV on Cr) on a slab, with HSE06 for the band edges that are marked so", "program": "dft", "known_error": "Magnets with a gap are untested, and on ten faces of other crystals ionisation energies were on average 0.8 eV too low in r²SCAN and 0.4 eV off in HSE06, and up to 1.7 and 1.1 too low. No slab in those tests had a U."}, "notes": ["The slab was started in the crystal's magnetic order, and no other was tried at the face.", "The band edges are the crystal's own, and leave out the face's states in the gap.", "The moments are sizes, for each element's outermost atoms, however deep those lie. Each is within a sphere whose radius is about 0.4 of its atom's shortest bond, so a change in that bond at the face changes the value by that alone.", "The cut leaves half of one plane on each side, and a face that ends in a whole plane can have very different values.", "The cut breaks 12.3 Sr–O (2.47 to 3.03 Å) and 9.3 Cr–O (1.95 to 2.03 Å) bonds per nm², for the two new faces together.", "With a U, the d or f electrons at a face may have several states, and no other was sought.", "The slab is bare and stoichiometric. A learned potential (PET-OMat) chose its cut and starting positions, from which r²SCAN+U relaxed it, with its middle held. A reconstruction may have been missed.", "The remaining notes are on the crystal's structure and ground state.", "In our tests on oxides, the gap in r²SCAN with a U missed measured ones by 0.5 eV on average, and was about as often too wide as too narrow.", "r²SCAN+U can choose the wrong magnetic order, or give one to a crystal that really has none."], "caution": "Some of these results are doubtful; see the notes after them.", "structure": {"cell": {"a": 4.777, "b": 7.084, "c": 7.736, "alpha": 90.43, "beta": 92.16, "gamma": 106.69}, "sites": [["Sr", "1a", 0, 0, 0], ["Cr", "1b", 0, 0, 0.5], ["Cr", "1e", 0.5, 0.5, 0], ["P", "2i", 0.0378, 0.6229, 0.7557], ["P", "2i", 0.3813, 0.7644, 0.304], ["O", "2i", 0.0967, 0.8152, 0.6619], ["O", "2i", 0.1139, 0.3539, 0.0768], ["O", "2i", 0.1775, 0.8968, 0.2985], ["O", "2i", 0.1887, 0.5477, 0.3549], ["O", "2i", 0.316, 0.5672, 0.7897], ["O", "2i", 0.3795, 0.1856, 0.5587], ["O", "2i", 0.4859, 0.7541, 0.1182]], "relaxed_in": "r²SCAN+U (U = 1 eV on Cr)", "starting_structure": "a guess, made by putting other elements into another crystal's structure, and relaxing or resizing it with learned potentials", "slab": {"atoms": 126, "thickness_A": 23.2, "surface_cell": {"a": 7.32, "b": 9.55, "gamma": 112.0}}}, "values": {"surface_energy_J_per_m2": 1.33, "ionisation_energy_eV": 4.62, "electron_affinity_eV": 1.61, "ionisation_energy_hse06_eV": 5.57, "electron_affinity_hse06_eV": 1.0, "gap_at_face_eV": 1.74, "empty_surface_states_below_conduction_bottom_eV": 1.27, "tensile_surface_stress_averaged_over_directions_N_per_m": 1.0, "outer_atoms_move_out_from_slab_middle_A": {"Sr": -0.45, "Cr": -0.66}, "moment_within_spheres_of_topmost_atoms_μB": {"Cr": 2.3}, "their_moment_within_spheres_in_the_crystal_μB": {"Cr": 2.42}}, "ground_state": {"method": "r²SCAN+U", "program": "dft", "energy_above_hull_meV_per_atom": 0, "magnetic_order": "ferromagnetic", "kind_of_order_is_decided_in_this_method": false}, "notes_on_the_results": {"notes": ["Relaxing moves O atoms by up to 1.1 Å, so the values are of a face that has rearranged, and may no longer end as it was cut.", "Another cut of this face, which the learned potential puts about as low or lower, wasn't calculated to the end or failed a check.", "The remaining notes are on the crystal's structure and ground state.", "The magnetic order is undecided, since the lowest states are too close to rank with confidence.", "The gap depends on the order: in r²SCAN+U and on the same k-points, another state, with opposed spins and no net moment, has a gap that is 0.24 eV wider."]}, "run_times": {"this_property": ["The learned potential PET-OMat, first guess at the structure, which DFT may not use (21 atoms): 9 s on 4 vCPUs (Intel Xeon).", "The learned potential PET-OMat, screening and relaxations of candidate slabs, 4 runs: from 5.2 min (at most 96 atoms, 1 face) to 8.2 min (at most 96 atoms, 13 faces) on 16 vCPUs, summing to 25 min.", "r²SCAN+U relaxation in a fixed cell, 7 runs (6 k-points, spin-polarised, cell with vacuum): from 1.9 min (84 atoms, 8 steps) to 3.8 min (126 atoms, 8 steps) on 16 vCPUs (AMD EPYC), summing to 18 min.", "r²SCAN+U single point, 13 runs (spin-polarised): from 10 s (21 atoms, 54 k-points) to 2.3 min (126 atoms, 9 k-points, cell with vacuum) on 16 vCPUs (AMD EPYC), summing to 13 min.", "r²SCAN+U single point with band energies, 4 runs (spin-polarised): from 8 s (21 atoms, 30 k-points, bands at 1 k-point) to 4.4 min (126 atoms, 6 k-points, bands at 17 k-points, cell with vacuum) on 16 vCPUs (AMD EPYC), summing to 13 min.", "r²SCAN+U single point with band energies (21 atoms, 24 k-points, bands at 1 k-point, spin-polarised): 15 s on 4 vCPUs (AMD EPYC).", "HSE06 single point with band energies (21 atoms, 24 k-points, bands at 6 k-points, spin-polarised): 40 s on 16 vCPUs (AMD EPYC).", "HSE06 single point, 2 runs (84 atoms, spin-polarised, cell with vacuum): 3.0 min (2 k-points) and 4.0 min (4 k-points) on 16 vCPUs (AMD EPYC).", "Together these used 20 vCPU-hours.", "These runs were for 4 cuts of its faces together."]}}